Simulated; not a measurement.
{"formula": "HgIn2Te4", "space_group": "I-42m", "property": "the electronic and static permittivities, Born charges and optical vibrations at Γ", "method": {"name": "the dielectric response, starting from the crystal as relaxed in BLYP", "program": "our DFT code", "as_run": ["Our DFT code calculated the response to a field and the vibrations at Γ by perturbation theory in BLYP, for the relaxed crystal. The k-mesh may be coarse for the vibrations. It wasn't refined further, since a small error in their forces would change the static permittivity by under 4%."], "in_general": "Perturbation theory gives the electronic permittivity and, except in most magnets, the Born charges. Where it can't take the ground state's functional, another stands in. Harmonic vibrations give the ions' part. Against measurements, r²SCAN's electronic permittivity was typically 5% off (HSE06's 2%), at worst 31% high or 66% low, and the top frequency 3%. Across 120 crystals, r²SCAN's static permittivity was typically 4% off below 20, and 21% above. Our DFT code gives the electrons' response and force constants. A repeat uses VASP. Our own scripts take slopes where runs give only forces or Berry phases, impose symmetry and sum rules, find the modes, and apply Gonze and Lee's formulas.", "caveats": ["In our tests r²SCAN's ε∞ was 7% above measurement in GaAs, but 29% in Cu₂O, whose band edge has d states.", "Two orderings of Hg and In have been reported. This is the one in I-42m, and the one in I-4 is calculated apart."]}, "notes": ["Our DFT code calculated the response to a field and the vibrations at Γ by perturbation theory in BLYP, for the relaxed crystal. The k-mesh may be coarse for the vibrations. It wasn't refined further, since a small error in their forces would change the static permittivity by under 4%."], "caution": "Some of these results are doubtful; see the notes after them.", "values": {"electronic_permittivity": null, "static_permittivity": null, "refractive_index": null, "birefringence": null, "lowest_optical_vibration_at_Γ_in_cm⁻¹": null, "highest_vibration_at_Γ_without_the_longitudinal_shift_in_cm⁻¹": null, "highest_vibration_at_Γ_with_the_longitudinal_shift_in_cm⁻¹": null}, "structure": {"cell": {"a": 6.505, "c": 13.463}, "sites": [["Hg", "2a", 0, 0, 0], ["In", "4d", 0, 0.5, 0.25], ["Te", "8i", 0.2725, 0.2725, 0.1185]], "relaxed_in": "BLYP", "starting_structure": "a guess, made by ordering Hg and In as in a defect stannite, in the cell of an entry of the Crystallography Open Database"}, "notes_on_the_results": {"notes": ["This tool's values are printed only as calculated, and are too unsure to count as results. In BLYP the least direct gap is only 0.29 eV, which is under the limit that we set for relying on the response to a field.", "Electronic permittivity ε∞, with the ions held: 12.15 in the plane of a and b and 11.35 along c, with a mean of 11.88. Well below the gap and above the vibrations, the mean gives a refractive index of 3.447, and the birefringence is 0.116, with the lower index for a field along c. In BLYP, whose gaps are usually too narrow, the least direct gap is only 0.29 eV, so the index and the figures that follow from it may be too large. In our tests r²SCAN's ε∞ was 7% above measurement in GaAs, but 29% in Cu₂O, whose band edge has d states.", "Born charges in e, as means over directions: Hg +2.99 (principal values +2.78, +2.78 and +3.41), In +2.95, Te −2.22 (principal values −2.89, −2.51 and −1.26).", "Static permittivity, with the ions free and the cell held: 17.4 in the plane of a and b and 21.1 along c, with a mean of 18.6. Of the 6.76 that the ions add to the mean, 2.46 comes from the vibration at 43 cm⁻¹ (kinetic energy 66% Hg and 31% Te), 1.87 from that at 131 cm⁻¹ (51% In and 49% Te) and 1.31 from that at 97 cm⁻¹ (67% Te and 27% Hg). The lowest vibration that adds 0.1 or more is at 38 cm⁻¹ (48% Hg, 29% Te and 24% In), and adds 0.13. The polar vibrations' mean frequency, weighted by what each adds and taken over inverse squares, is 61 cm⁻¹.", "Optical vibrations at Γ, without the longitudinal shift, in cm⁻¹: 38* (×2), 43*, 51, 59* (×2), 77, 97* (×2), 100*, 107, 108, 131* (×2), 133* (×2), 142, 155*. Those marked * are infrared-active. The lowest one's kinetic energy is 48% Hg, 29% Te and 24% In, and the highest one's 73% In and 26% Te. With the field that a long polar wave brings, the highest frequency in any direction is 167 cm⁻¹."], "on_the_method": {"caveats": ["This tool's values are printed only as calculated, and are too unsure to count as results.", "In BLYP, whose gaps are usually too narrow, the least direct gap is only 0.29 eV, so the index and the figures that follow from it may be too large."]}}, "run_times": {"this_calculation": ["Our DFT code, BLYP DFPT Γ-point phonons, permittivity and Born charges with their ground state (7 atoms, 147 k-points, 1,680-point non-uniform k-mesh for the field's response in a reduced basis): 11 min on 16 vCPUs (Intel Xeon)."]}}